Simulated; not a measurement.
{"formula": "C12H12N4", "space_group": "C2/c", "property": "effective masses", "method": {"name": "r²SCAN+rVV10 without spin–orbit coupling or phonons, as the bare bands' conductivity masses, averaged over each edge's carriers at 300 K", "program": "The DFT code and BoltzTraP2 26.3.1", "known_error": "We have no test on crystals of molecules, whose masses depend strongly on the functional, and whose real carriers often hop as small polarons."}, "notes": ["A carrier's mass is the harmonic mean over directions.", "The distance to the next band is the least at one k-point, among the states within 0.1 eV of the edge.", "Values are capped at 50 mₑ. A heavier mass is only rough, and the interpolation's noise can make it far too light.", "Coordinates of k are in the reciprocal axes of the conventional cell."], "caution": "The crystal's structure or ground state is in some doubt; see the notes after the results.", "values": {"electron_mass_mₑ": 2.6, "electron_masses_by_direction_mₑ": {"along b": 1.4, "along c": 2.3, "normal to the bc plane": "over 50"}, "electron_density_of_states_mass_mₑ": 3.1, "effective_density_of_conduction_states_at_300_K_per_cm3": 1.4e+20, "conduction_bottom_at": "Γ", "distance_to_the_next_conduction_band_eV": 0.24, "hole_mass_mₑ": 2.3, "hole_masses_by_direction_mₑ": {"along b": 1.1, "along c": 2.5, "normal to the bc plane": 49}, "hole_density_of_states_mass_mₑ": 2.8, "effective_density_of_valence_states_at_300_K_per_cm3": 1.2e+20, "valence_top_at": "zone-boundary point k = (1, 0, 0)", "distance_to_the_next_valence_band_eV": 0.26}, "structure": {"cell": {"a": 22.104, "b": 5.761, "c": 8.047, "beta": 105.94}, "sites": [["C", "8f", 0.0726, 0.1416, 0.0843], ["C", "8f", 0.0981, 0.356, 0.0478], ["C", "8f", 0.1087, -0.0044, 0.2135], ["C", "8f", 0.1594, 0.416, 0.1429], ["C", "8f", 0.1688, 0.0588, 0.3069], ["C", "8f", 0.1938, 0.2706, 0.2706], ["H", "8f", 0.0172, 0.4642, 0.8816], ["H", "8f", 0.0773, 0.3369, 0.4184], ["H", "8f", 0.0882, 0.1672, 0.7382], ["H", "8f", 0.1786, 0.4197, 0.6161], ["H", "8f", 0.1961, 0.0552, 0.9071], ["H", "8f", 0.2407, 0.3236, 0.3432], ["N", "8f", 0.0117, 0.0958, 0.9849], ["N", "8f", 0.0639, 0.4956, 0.9192]], "relaxed_in": "r²SCAN+rVV10", "starting_structure": "a measured one from the Crystallography Open Database"}, "ground_state": {"method": "r²SCAN+rVV10", "program": "dft", "energy_above_hull_meV_per_atom": 211, "magnetic_order": "none"}, "notes_on_the_results": {"notes": ["Electrons, whose edge lies at Γ: 1.39 mₑ along b, 2.26 along c and 89 normal to the bc plane, with a harmonic mean of 2.56. Their density-of-states mass, with all bands and valleys, is 3.11 mₑ. At the edge's own wavevector, the next band lies 0.43 eV higher. Among the states within 0.1 eV of the edge, that vertical distance falls to about 0.24 eV.", "The remaining notes are on the crystal's structure and ground state.", "In our tests on crystals of molecules, so narrow a gap in r²SCAN+rVV10 was typically 25 to 40% narrower than HSE06's, which may itself be too narrow."]}, "run_times": {"this_property": ["r²SCAN+rVV10 single point with band energies, 5 runs (56 atoms, 20 k-points): from 11 s (bands at 99 k-points) to 45 s (bands at 320 k-points) on 16 vCPUs, summing to 2.4 min.", "BoltzTraP2, band interpolation and Boltzmann transport (56 atoms, 4 bands, 252 irreducible k-points): 3 s on 4 vCPUs (AMD EPYC).", "Together these used 38 vCPU-minutes."]}}